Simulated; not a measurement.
{"formula": "K4SiO4", "space_group": "P2_1/c", "property": "electronic permittivity and Born charges", "method": {"name": "HSE06 perturbation theory, with the ions held, on the structure from r²SCAN", "program": "dft", "known_error": "In our tests of HSE06 on 19 crystals without moments, the electronic permittivity was typically 2% from the measured one, and at worst 35% too low."}, "notes": ["The indices and the reflectance, at normal incidence, hold well below the gap and above the vibrations, and the polarisability is by Clausius and Mossotti's relation. A single permittivity is a mean over directions, and the single index and the reflectance follow from the mean electronic permittivity. The principal indices are listed lowest first, and the birefringence is their spread.", "Tensors have x along a and y in the plane of a and b, and a Born tensor is that of the atom at its site's listed position, with a row for each direction of the field. An element's sites are numbered in the structure's order.", "The structure's stability wasn't tested in HSE06.", "The remaining notes are on the crystal's structure and ground state.", "The gap in r²SCAN is typically 20 to 30% too narrow, by our tests."], "values": {"electronic_permittivity": 2.41, "refractive_index": 1.55, "principal_refractive_indices": [1.548, 1.552, 1.556], "birefringence": 0.008, "reflectance_below_the_gap": 0.047, "electronic_polarisability_Å3_per_formula_unit": 12.0, "electronic_permittivity_tensor": [[2.4, 0, -0.01], [0, 2.41, 0], [-0.01, 0, 2.42]], "born_charges_e": [{"site": "K1", "mean": 1.15, "tensor": [[1.19, 0.12, -0.04], [0.11, 1.04, 0.13], [-0.03, 0.15, 1.21]]}, {"site": "K2", "mean": 1.15, "tensor": [[1.1, -0.06, -0.01], [-0.05, 1.28, -0.02], [-0.01, -0.01, 1.06]]}, {"site": "K3", "mean": 1.13, "tensor": [[1.09, -0.05, 0.02], [-0.06, 1.22, 0.01], [0.02, 0.02, 1.09]]}, {"site": "K4", "mean": 1.13, "tensor": [[1.17, -0.04, -0.05], [-0.04, 1.01, -0.08], [-0.05, -0.09, 1.21]]}, {"site": "Si", "mean": 2.66, "tensor": [[2.6, 0, 0.02], [0.02, 2.64, 0], [0.01, -0.01, 2.72]]}, {"site": "O1", "mean": -1.79, "tensor": [[-2.23, 0.31, -0.08], [0.33, -1.64, 0.02], [-0.07, 0.02, -1.51]]}, {"site": "O2", "mean": -1.8, "tensor": [[-1.56, -0.1, 0.2], [-0.12, -1.73, 0.41], [0.21, 0.36, -2.11]]}, {"site": "O3", "mean": -1.81, "tensor": [[-1.46, -0.04, -0.05], [-0.02, -1.85, -0.46], [-0.04, -0.42, -2.11]]}, {"site": "O4", "mean": -1.82, "tensor": [[-1.9, 0.46, -0.01], [0.48, -1.97, 0.05], [-0.04, 0.07, -1.57]]}]}, "structure": {"cell": {"a": 10.34, "b": 6.404, "c": 10.288, "beta": 112.56}, "sites": [["K", "4e", 0.065, 0.0894, 0.2008], ["K", "4e", 0.1582, 0.6112, 0.0801], ["K", "4e", 0.3699, 0.6701, 0.8894], ["K", "4e", 0.4251, 0.1885, 0.7947], ["Si", "4e", 0.2406, 0.131, 0.9885], ["O", "4e", 0.0887, 0.2325, 0.9709], ["O", "4e", 0.219, 0.4995, 0.3434], ["O", "4e", 0.3028, 0.5244, 0.6281], ["O", "4e", 0.3538, 0.1755, 0.5104]], "relaxed_in": "r²SCAN", "starting_structure": "a measured one from the Crystallography Open Database"}, "ground_state": {"method": "r²SCAN", "program": "dft", "energy_above_hull_meV_per_atom": 0, "magnetic_order": "none"}, "run_times": {"this_property": ["HSE06 single point (36 atoms, 9 k-points): 35 s on 16 vCPUs (Intel Xeon).", "HSE06 DFPT permittivity and Born charges with their ground state (36 atoms, 9 k-points, further k-points of its own for the field's response): 2.6 min on 32 vCPUs (Intel Xeon).", "Together these used 94 vCPU-minutes."]}}